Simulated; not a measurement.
{"formula": "CaLaON", "space_group": "P4/mmm", "property": "band gap under pressure", "method": {"name": "r²SCAN, from cells of slightly less and more volume with the shape and atoms relaxed, at 0 K", "program": "dft", "known_error": "In our tests of r²SCAN on nine mostly stiff crystals without moments, the gap's dE/d ln V was on average 1.0 eV from the measured one and its dE/dP 7 meV per GPa, though a soft crystal's error per GPa can be many times that."}, "caution": "The crystal's structure or ground state is in some doubt; see the notes after the results.", "values": {"gap_slope_with_pressure_meV_per_GPa": -40.3, "gap_slope_with_log_volume_eV": 4.89, "least_direct_gap_slope_with_log_volume_eV": 4.98, "hydrostatic_bulk_modulus_GPa": 121}, "structure": {"cell": {"a": 3.635, "c": 5.031}, "sites": [["Ca", "1a", 0, 0, 0], ["La", "1d", 0.5, 0.5, 0.5], ["O", "1c", 0.5, 0.5, 0], ["N", "1b", 0, 0, 0.5]], "relaxed_in": "r²SCAN", "starting_structure": "a calculated one from the Open Quantum Materials Database"}, "ground_state": {"method": "r²SCAN", "program": "dft", "energy_above_hull_meV_per_atom": 71, "band_gap_eV": 0.44, "magnetic_order": "none"}, "notes_on_the_results": {"notes": ["With 2% less and more volume (steps of 0.02 in ln V), and the shape and atoms relaxed, the pressure changes by +2.53 and −2.32 GPa, which is a bulk modulus of 121 GPa. Each 1% of volume changes a by 0.35% and c by 0.31%.", "The r²SCAN gap changes by −101 meV when squeezed and by +95 meV when stretched, so dE/d ln V is 4.89 eV and dE/dP is −40.3 meV per GPa.", "The least direct gap changes by −103 meV when squeezed and by +96 meV when stretched, so its dE/d ln V is 4.98 eV and its dE/dP is −41.1 meV per GPa.", "The remaining notes are on the crystal's structure and ground state.", "In r²SCAN, a gap as narrow as this crystal's is often half the real one, or less."]}, "run_times": {"this_property": ["r²SCAN relaxation in a fixed cell, 5 runs (4 atoms, 576 k-points, 1 step): 6 to 8 s each on 4 vCPUs (AMD EPYC), summing to 35 s.", "r²SCAN single point with band energies, 3 runs (4 atoms, bands at 39 k-points): from 6 s (360 k-points) to 7 s (300 k-points) on 4 vCPUs (AMD EPYC), summing to 20 s.", "Together these used 3.7 vCPU-minutes."]}}